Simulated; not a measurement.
{"formula": "BaGd2O4", "space_group": "Pnma", "property": "vacancy", "of": {"defect": "Gd vacancy", "site": ["Gd", "4c", 0.0759, 0.25, 0.3887], "charge": 0}, "method": {"name": "r²SCAN supercell, relaxed in a fixed cell", "program": "dft", "known_error": "In 25 pure metals the vacancy's energy was 0.3 eV from the measured one on average and up to 1.1 eV off, and five vacancies other than O's in compounds with a gap were 0.2 to 1.1 eV too low; no alloy or metallic compound was checked, and of magnetic compounds only two oxides, whose O vacancies were 0.3 and 0.9 eV too high."}, "notes": ["It is in an antiferromagnetic supercell of 84 atoms that repeats every 10.5 Å.", "In the compound the chemical potential of Gd is at most its element's, and wherever it is lower, the vacancy costs less by as much.", "Only the neutral defect was calculated, though in a crystal with a gap a charged one may cost less.", "An element's sites are numbered in the order in which the structure lists them.", "The remaining notes are on the crystal's structure and ground state.", "The gap in r²SCAN is typically 20 to 30% too narrow, by our tests.", "r²SCAN can choose the wrong magnetic order, or give one to a crystal that really has none."], "caution": "Some of these results are doubtful; see the notes after them.", "structure": {"cell": {"a": 10.499, "b": 3.514, "c": 12.26}, "sites": [["Ba", "4c", 0.2475, 0.25, 0.1484], ["Gd", "4c", 0.0759, 0.25, 0.3887], ["Gd", "4c", 0.0773, 0.25, 0.8898], ["O", "4c", 0.071, 0.25, 0.575], ["O", "4c", 0.2897, 0.25, 0.836], ["O", "4c", 0.3817, 0.25, 0.5187], ["O", "4c", 0.4826, 0.25, 0.2829]], "relaxed_in": "r²SCAN", "starting_structure": "a calculated one from the Materials Project"}, "values": {"formation_energy_with_its_atom_put_in_its_element_eV": 12.26, "the_same_with_no_atom_moved_eV": 14.35, "element_as": "ferromagnetic hcp Gd (space group P6_3/mmc)", "change_of_net_moment_muB": null}, "ground_state": {"method": "r²SCAN", "program": "dft", "energy_above_hull_meV_per_atom": 0, "magnetic_order": "antiferromagnetic"}, "notes_on_the_results": {"notes": ["Of the sites that DFT relaxed, the cheapest is Gd1.", "Relaxing moves the nearest atoms: 6 O by between 0.98 Å inwards and 0.44 Å outwards. That counts only the distance from the site, and the whole move is up to 1.52 Å. The distances that shorten by 0.4 Å or more, to under 3.6 Å, are 1 O–O from 2.95 to 1.35 Å, 1 Gd–O from 4.19 to 3.18 Å, 1 Ba–O from 4.36 to 3.60 Å and 1 O–O from 3.51 to 2.86 Å. One further Ba atom moves by 0.7 Å.", "It has a net moment of 6.00 μB. A state with another net moment lies within 0.04 eV of this one, so its moment is unsure. The crystal's gap in r²SCAN is 3.64 eV, and the vacancy leaves 1.0 empty states in it, about 0.4 eV above the valence band.", "Many real oxides, nitrides and halides trap a hole on one or two anions beside a cation's vacancy, and a functional without exact exchange tends to spread it. So such a vacancy's empty levels may lie much deeper in the gap, and nothing here shows that it is a shallow acceptor.", "A learned potential (PET-OMat) gave DFT its first guesses, and found no other low minimum by pushing the atoms around this vacancy. Eight further starting structures for DFT had a new bond between two of the vacancy's anions. One of those gave the lowest form. The potential also relaxed nearby atoms of other elements into the empty site. Only its lowest result was a further starting structure for DFT, with one Ba moved in from 3.5 Å away. That gave no clearly lower form. No run began with a new bond between the anions around the site that the Ba left, which might lower the form with the moved Ba. Also relaxed: Gd1 from a starting structure with another element's atom in the empty site, 0.04 eV higher (its largest move is Ba's 3.15 Å and its shortest new contact is Ba–O at 2.49 Å); Gd1 from its first guess, 0.30 eV higher (its largest move is Ba's 0.50 Å); Gd1 from a starting structure with bonded anions, 0.43 eV higher (its largest move is O's 0.93 Å and its shortest new contact is O–O at 1.34 Å); Gd1 from a starting structure with bonded anions, 0.50 eV higher; Gd2 from a starting structure with bonded anions, 0.69 eV higher; Gd2 from a starting structure with bonded anions, 0.74 eV higher; Gd2 from its first guess, 0.83 eV higher; Gd1 from a starting structure with bonded anions, 0.90 eV higher; Gd2 from a starting structure with bonded anions, 1.07 eV higher; Gd2 from a starting structure with bonded anions, 1.13 eV higher.", "The remaining notes are on the crystal's structure and ground state.", "An estimate puts this formula's other structure higher. It rests on a stored DFT result in the DFT code's r²SCAN."]}, "run_times": {"this_property": ["The learned potential PET-OMat, relaxations of a supercell with a vacancy (83 atoms, 2 defect positions): 51 s on 16 vCPUs (Intel Xeon).", "r²SCAN relaxation in a fixed cell, 13 runs (4 k-points, spin-polarised): from 96 s (84 atoms, 7 steps) to 3.7 min (83 atoms, 12 steps) on 16 vCPUs (AMD EPYC), summing to 36 min.", "r²SCAN relaxation in a fixed cell (83 atoms, 4 k-points, spin-polarised, 6 steps): 6.9 min on 4 vCPUs (Intel Xeon).", "r²SCAN single point, 8 runs (spin-polarised): from 41 s (28 atoms, 81 k-points) to 7.0 min (83 atoms, 3×3×3 k-mesh) on 16 vCPUs, summing to 16 min.", "r²SCAN single point, 2 runs (spin-polarised): 44 s (28 atoms, 12 k-points) and 6.1 min (83 atoms, 4 k-points) on 4 vCPUs.", "Together these used 15 vCPU-hours.", "Its runs, timed or not, include those on the perfect crystal, but not any shared ones behind its element's energy.", "Besides those, the learned potential PET-OMat, relaxations with an atom of another element moved into the empty site: 10 min on 16 vCPUs (Intel Xeon), for 64 vacancies at once."]}}